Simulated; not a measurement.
{"formula": "MnGe(BO3)2", "space_group": "R-3", "property": "surface energy and band edges", "of": {"face": "(1 0 -1 4)", "termination": "O, with O at 0.27 Å and B at 0.82 Å beneath it as cut"}, "method": {"name": "r²SCAN+U (U = 1.7 eV on Mn) on a slab, with HSE06 for the band edges that are marked so", "program": "dft", "known_error": "Magnets with a gap are untested, and on ten faces of other crystals ionisation energies were on average 0.8 eV too low in r²SCAN and 0.4 eV off in HSE06, and up to 1.7 and 1.1 too low. No slab in those tests had a U."}, "notes": ["The slab was started in the crystal's magnetic order, and no other was tried at the face.", "The band edges are the crystal's own, and leave out the face's states in the gap.", "The moments are sizes, for each element's outermost atoms, however deep those lie. Each is within a sphere whose radius is about 0.4 of its atom's shortest bond, so a change in that bond at the face changes the value by that alone.", "The cut breaks 5.9 Ge–O (1.89 Å) and 5.9 Mn–O (2.22 Å) bonds per nm², for the two new faces together.", "With a U, the d or f electrons at a face may have several states, and no other was sought.", "The slab is bare and stoichiometric. A learned potential (PET-OMat) chose its cut and starting positions, from which r²SCAN+U relaxed it, with its middle held. A reconstruction may have been missed.", "The remaining notes are on the crystal's structure and ground state.", "In our tests on oxides of divalent Mn or Ni, the gap in r²SCAN with a U was mostly too narrow, by up to 1.8 eV.", "r²SCAN+U can choose the wrong magnetic order, or give one to a crystal that really has none."], "structure": {"cell": {"a": 4.635, "c": 14.838}, "sites": [["Mn", "3a", 0, 0, 0], ["Ge", "3b", 0, 0, 0.5], ["B", "6c", 0, 0, 0.2387], ["O", "18f", 0.0218, 0.3873, 0.9081]], "relaxed_in": "r²SCAN+U (U = 1.7 eV on Mn)", "starting_structure": "a calculated one from the Open Quantum Materials Database", "slab": {"atoms": 60, "thickness_A": 16.3, "surface_cell": {"a": 4.63, "b": 7.29, "gamma": 90.0}}}, "values": {"surface_energy_J_per_m2": 0.88, "ionisation_energy_eV": 7.12, "electron_affinity_eV": 3.12, "ionisation_energy_hse06_eV": 7.82, "electron_affinity_hse06_eV": 2.74, "gap_at_face_eV": 3.0, "filled_surface_states_above_valence_top_eV": 0.63, "empty_surface_states_below_conduction_bottom_eV": 0.37, "tensile_surface_stress_averaged_over_directions_N_per_m": 2.1, "outer_atoms_move_out_from_slab_middle_A": {"O": -0.11}, "moment_within_spheres_of_topmost_atoms_μB": {"Mn": 4.13}, "their_moment_within_spheres_in_the_crystal_μB": {"Mn": 4.33}}, "ground_state": {"method": "r²SCAN+U", "program": "dft", "energy_above_hull_meV_per_atom": 0, "magnetic_order": "antiferromagnetic"}, "run_times": {"this_property": ["The learned potential PET-OMat, first guess at the structure, which DFT may not use (20 atoms): 12 s on 4 vCPUs (AMD EPYC).", "The learned potential PET-OMat, screening and relaxations of candidate slabs, 4 runs: from 81 s (at most 96 atoms, 1 face) to 13 min (at most 200 atoms, 5 faces) on 16 vCPUs (AMD EPYC), summing to 22 min.", "r²SCAN+U relaxation in a fixed cell, 6 runs (spin-polarised, cell with vacuum): from 33 s (60 atoms, 12 k-points, 5 steps) to 70 s (100 atoms, 8 k-points, 4 steps) on 16 vCPUs (AMD EPYC), summing to 4.8 min.", "r²SCAN+U single point, 12 runs (spin-polarised): from 8 s (20 atoms, 75 k-points) to 92 s (100 atoms, 15 k-points, cell with vacuum) on 16 vCPUs (AMD EPYC), summing to 6.7 min.", "r²SCAN+U single point with band energies, 4 runs (spin-polarised): from 6 s (20 atoms, 48 k-points, bands at 1 k-point) to 4.1 min (100 atoms, 15 k-points, bands at 29 k-points, cell with vacuum) on 16 vCPUs (AMD EPYC), summing to 7.5 min.", "r²SCAN+U single point with band energies (20 atoms, 36 k-points, bands at 1 k-point, spin-polarised): 11 s on 4 vCPUs (AMD EPYC).", "HSE06 single point with band energies (20 atoms, 36 k-points, bands at 2 k-points, spin-polarised): 28 s on 16 vCPUs (AMD EPYC).", "HSE06 single point, 3 runs (spin-polarised, cell with vacuum): from 77 s (40 atoms, 9 k-points) to 2.3 min (60 atoms, 6 k-points) on 16 vCPUs (AMD EPYC), summing to 5.0 min.", "Together these used 13 vCPU-hours.", "These runs were for 3 cuts of its faces together."]}}